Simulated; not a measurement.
{"formula": "LaCuGa4", "space_group": "Cmcm", "property": "electric field gradients and quadrupole couplings", "method": {"name": "r²SCAN", "program": "dft", "known_error": "In our tests on 74 crystals, 83 quadrupole couplings of various elements lay typically 10% from the measured ones, and within 25% four times in five, though small ones can be far off."}, "notes": ["The gradients are for atoms at rest. Vzz is the tensor's principal value of largest size. A coupling is the size of eQVzz/h, for the isotope's tabulated quadrupole moment Q (Stone, IAEA, INDC(NDS)-0833, 2021). A site's number counts its element's sites in the structure's order."], "caution": "Some of these results are doubtful; see the notes after them.", "values": {"sites": {"La": {"Vzz_1e21_V_per_m2": -4.23, "asymmetry": 0.78, "isotope": "139La", "quadrupole_coupling_size_MHz": 21.1, "highest_NQR_line_MHz": 4.22}, "Cu": {"Vzz_1e21_V_per_m2": 0.5, "asymmetry": 0.39, "Vzz_axis": "along a", "isotope": "63Cu", "quadrupole_coupling_size_MHz": 2.65, "highest_NQR_line_MHz": 1.36}, "Ga1": {"Vzz_1e21_V_per_m2": 5.05, "asymmetry": 0.57, "isotope": "69Ga", "quadrupole_coupling_size_MHz": 20.9, "highest_NQR_line_MHz": 11.0}, "Ga2": {"Vzz_1e21_V_per_m2": 6.32, "asymmetry": 0.91, "isotope": "69Ga", "quadrupole_coupling_size_MHz": 26.1, "highest_NQR_line_MHz": 14.7}, "Ga3": {"Vzz_1e21_V_per_m2": -5.78, "asymmetry": 0.83, "isotope": "69Ga", "quadrupole_coupling_size_MHz": 23.9, "highest_NQR_line_MHz": 13.3}}}, "structure": {"cell": {"a": 4.213, "b": 16.025, "c": 6.681}, "sites": [["La", "4c", 0, 0.3875, 0.25], ["Cu", "4c", 0, 0.7256, 0.25], ["Ga", "4a", 0, 0, 0], ["Ga", "4c", 0, 0.5757, 0.25], ["Ga", "8f", 0, 0.186, 0.055]], "relaxed_in": "r²SCAN", "starting_structure": "a calculated one from the Alexandria database"}, "ground_state": {"method": "r²SCAN", "program": "dft", "energy_above_hull_meV_per_atom": 81, "magnetic_order": "none"}, "notes_on_the_results": {"notes": ["At Cu, a coarser mesh of k-points changes the gradient by 12%.", "By Löwdin's projections, Cu's d orbitals hold 9.67 electrons, and dxy + dx²−y² − (dxz + dyz)/2 − dz² is +0.01, with z along the axis of Vzz. These counts move charge from anions to cations, so they compare only between sites with like neighbours, and to about 0.03 electron. A positive imbalance makes Vzz more positive, but uneven p orbitals, which aren't counted, often outweigh it.", "At La, Ga1, Ga2 and Ga3, a coarser mesh of k-points may change the gradient by up to a quarter, or by 0.04 × 10²¹ V/m² where it is small.", "Where the asymmetry is near 1, Vzz's sign and axis say little.", "The remaining notes are on the crystal's structure and ground state.", "The crystal's relaxation began in space group P2_1/m with 12 atoms in the primitive cell, and ended within 0.03 Å of the higher symmetry of space group Cmcm."]}, "run_times": {"this_property": ["r²SCAN single point with electric field gradients, 2 runs (12 atoms): 20 s (384 k-points) and 55 s (840 k-points) on 16 vCPUs (Intel Xeon).", "r²SCAN single point (12 atoms, 384 k-points): 16 s on 16 vCPUs (AMD EPYC).", "Together these used 24 vCPU-minutes."]}}